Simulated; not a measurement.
{"formula": "Sc2MgC", "space_group": "P6_3/mmc", "property": "orbital make-up of the electronic states", "method": {"name": "r²SCAN, with Löwdin's projections of the states", "program": "our DFT code", "known_error": "In our tests on 61 crystals, our DFT code and VASP agreed within 0.05 eV on a centre and 1 point on a share nine times in ten, but another choice of orbitals often changes a share by 10 to 60% of itself, and typically moves a centre by 0.1 eV, or by 0.3 for an early metal's d and 0.7 for a metal's p."}, "notes": ["Our DFT code projects the states on free atoms' orbitals, made orthogonal by Löwdin's method, and our own script averages over energy, so counts and shares are approximate.", "A shell's centre is the mean energy of the middle 80% of its filled states, over all its element's atoms, and its marks are the means around their 10% and 90% points. Its count includes its share of the bonds, so a formally empty shell has one too.", "Energies are from the Fermi level, and states are counted down to −17 eV. A shell may have gaps between its marks, so its centre is a mean and needn't be a level. Weight in a distant band can pull a mark far out, and the centre too.", "Densities of states are of both spins, and are converged to about 5%, except beside narrow peaks and in dips. Those at the Fermi level are averaged over about 0.1 eV, so beside a steep edge they take in its tail.", "The rest of the states lies in shells that aren't named, such as most elements' outer s, or in no orbital, as between the atoms. Most metals' empty p shells aren't projected on, so their neighbours' counts and shares take in part of that weight.", "The d shell of Sc is wide enough to take in part of the neighbours' states, so its weight in the filled states and at the Fermi level can be too high."], "caution": "The crystal's structure or ground state is in some doubt; see the notes after the results.", "values": {"filled_shells": {"Sc 3d": {"electrons_per_atom": 1.8, "centre_eV": -1.94, "lower_mark_eV": null, "upper_mark_eV": -0.3}, "C 2p": {"electrons_per_atom": 3.5, "centre_eV": -2.31, "lower_mark_eV": -3.6, "upper_mark_eV": -1.4}}, "states_at_the_fermi_level_per_eV_per_atom": 0.37, "mean_states_per_eV_per_atom_in_ranges_from_the_fermi_level": {"−1.5 to 0 eV": 0.47, "−0.3 to 0 eV": 0.48, "0 to 0.3 eV": 0.35, "0 to 1.5 eV": 0.57}, "shares_at_the_fermi_level_percent": {"Sc 3d": 64, "C 2p": 3, "the rest": 33}, "states_at_the_fermi_level_per_eV_per_atom_of_its_element": {"Sc 3d": 0.47, "C 2p": 0.043}}, "structure": {"cell": {"a": 3.32, "c": 16.253}, "sites": [["Sc", "4f", "1/3", "2/3", 0.5753], ["Mg", "2c", "1/3", "2/3", 0.25], ["C", "2a", 0, 0, 0]], "relaxed_in": "r²SCAN", "starting_structure": "a calculated one, made by putting other elements into a structure from the Materials Project or the Crystallography Open Database and relaxing it with the learned potential PET-OMat"}, "ground_state": {"method": "r²SCAN", "program": "our DFT code", "energy_above_hull_meV_per_atom": 8, "magnetic_order": "antiferromagnetic"}, "notes_on_the_results": {"notes": ["Part of Sc 3d lies far down, among the s bands, which pull its lower mark down to −6.3 eV, so that isn't given as a value.", "Within 1.5 eV of the Fermi level the density of states, per eV and atom and averaged over about 0.1 eV, is highest (1.28) at the lower end of that range. Within 1.5 eV of the Fermi level it is lowest (0.28) at −1.15 eV.", "The remaining notes are on the crystal's structure and ground state.", "The crystal lies 8 meV per atom above another structure of this formula, one from Alexandria in space group R-3m.", "Only some starts reach its moments, and DFT often gives such a metal moments that the real one lacks, so this one's may not be real."]}, "run_times": {"this_property": ["Our DFT code, r²SCAN single point with density of states (8 atoms, 432 k-points, 2,116-point k-mesh for the density of states, spin-polarised): 28 s on 16 vCPUs (AMD EPYC)."]}}